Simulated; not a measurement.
{"formula": "La5Mg4Ag", "space_group": "P4/mmm", "property": "plasma frequency and Fermi velocity", "method": {"name": "r²SCAN", "program": "The DFT code and BoltzTraP2 26.3.1", "known_error": "In our tests on 28 metals, its plasma frequencies missed the measured ones by 13% in the median and were mostly too high, most of all in the magnets Fe and FeSn, at 1.7 and 2.6 times the measured."}, "notes": ["BoltzTraP2 interpolated the bands from 200 irreducible k-points. The sums over the Fermi surface are at 300 K, without spin–orbit coupling. The plasma frequency is Drude's, unscreened. All electrons are taken to have one mean free path λ, which isn't calculated. Correlations that make electrons heavier are left out.", "These are the figures of the magnetic order that is given, and can change much with that order."], "caution": "The crystal's structure or ground state is in some doubt; see the notes after the results.", "values": {"plasma_frequency_eV": 3.19, "rms_fermi_velocity_1e5_m_per_s": 3.89, "resistivity_times_mean_free_path_1e-16_ohm_m2": 21.5, "lowest_plasma_frequency_eV": 3.16, "highest_plasma_frequency_eV": 3.24, "resistivity_times_mean_free_path_along_best_axis_1e-16_ohm_m2": 20.2, "resistivity_times_mean_free_path_along_worst_axis_1e-16_ohm_m2": 24.5, "spin_polarisation_of_current_percent": -4}, "structure": {"cell": {"a": 3.947, "c": 19.693}, "sites": [["La", "1a", 0, 0, 0], ["La", "2g", 0, 0, 0.2044], ["La", "2g", 0, 0, 0.4076], ["Mg", "2h", 0.5, 0.5, 0.1025], ["Mg", "2h", 0.5, 0.5, 0.304], ["Ag", "1d", 0.5, 0.5, 0.5]], "relaxed_in": "r²SCAN", "starting_structure": "a calculated one from the Alexandria database"}, "ground_state": {"method": "r²SCAN", "program": "dft", "energy_above_hull_meV_per_atom": 6, "magnetic_order": "ferrimagnetic", "kind_of_order_is_decided_in_this_method": false}, "notes_on_the_results": {"notes": ["The plasma frequency is 3.16 eV in the ab plane and 3.24 along c, with a root mean square of 3.19.", "The resistivity times λ is 20.2 × 10⁻¹⁶ Ω m² in the ab plane and 24.5 along c, with a harmonic mean of 21.5.", "The mean plasma frequency is 2.21 eV for the majority spin and 2.29 eV for the minority spin, which add in squares. In these sums the two spins have 0.44 and 0.35 states per eV and atom, with root-mean-square velocities of 3.61 and 4.22 × 10⁵ m/s. With one relaxation time, the current's spin polarisation is 4%, in favour of the minority spin.", "The remaining notes are on the crystal's structure and ground state.", "The magnetic order is undecided, since the lowest states are too close to rank with confidence. DFT often gives a metal weak moments that the real one lacks, so this one's may not be real."]}, "run_times": {"this_property": ["r²SCAN single point with band energies, 5 runs (10 atoms, 324 k-points, spin-polarised): from 32 s (bands at 44 k-points) to 71 s (bands at 320 k-points) on 16 vCPUs, summing to 3.9 min.", "BoltzTraP2, band interpolation and Boltzmann transport, 3 runs (10 atoms): from 5 s (23 bands, 44 irreducible k-points) to 8 s (20 bands, 84 irreducible k-points) on 4 vCPUs (AMD EPYC), summing to 19 s.", "Together these used 63 vCPU-minutes."]}}